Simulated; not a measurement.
{"formula": "NbMoO4", "space_group": "Cmmm", "property": "refractive index and optical absorption", "method": {"name": "r²SCAN+U by independent particles, moved to HSE06's gap, without excitons, local fields, phonons or spin–orbit coupling", "program": "dft", "known_error": "We have no test on magnets, and in our tests on 54 other crystals with direct gaps over 1.2 eV, it missed the refractive index measured below the gap by 3% on average."}, "notes": ["In a magnet one shift for all transitions is crude, and those within an ion's own shell, which colour many such crystals, are missing.", "The onsets share the error of HSE06's gap. In our one test on a magnet of a 4d or 5d metal HSE06's gap was about 2 eV wider than the measured one, and in 44 magnetic insulators of 3d metals it missed by 0.7 eV on average.", "The remaining notes are on the crystal's structure and ground state.", "The gap in r²SCAN+U may be too narrow, but a U on Mo or W can also open a gap in a crystal that is really a metal.", "r²SCAN+U can choose the wrong magnetic order, or give one to a crystal that really has none."], "caution": "Some of these results are doubtful; see the notes after them.", "structure": {"cell": {"a": 6.738, "b": 6.817, "c": 3.126}, "sites": [["Nb", "2a", 0, 0, 0], ["Mo", "2c", 0.5, 0, 0.5], ["O", "4g", 0.2902, 0, 0], ["O", "4j", 0, 0.187, 0.5]], "relaxed_in": "r²SCAN+U (U = 2.7 eV on Mo)", "starting_structure": "a calculated one from the Materials Project"}, "values": {"refractive_index_at_long_wavelengths": 2.57, "electronic_permittivity": 6.61, "refractive_index_at_589_nm": 2.99, "refractive_index_at_589_nm_by_polarisation": {"along a": 3.44, "along b": 2.62, "along c": 2.86}, "birefringence_at_long_wavelengths": 0.453, "birefringence_at_589_nm": 0.82, "abbe_number": null, "onset_of_direct_absorption_at_1_per_μm_eV": 1.85, "onset_above_band_gap_eV": 0.95, "onset_of_direct_absorption_at_10_per_μm_eV": 2.44, "direct_absorption_at_589_nm_per_μm": 1.8, "efficiency_of_an_ideal_solar_cell_0.5_μm_thick_by_direct_absorption_percent": 10.4}, "ground_state": {"method": "r²SCAN+U", "program": "dft", "energy_above_hull_meV_per_atom": 0, "magnetic_order": "antiferromagnetic"}, "notes_on_the_results": {"notes": ["Every transition is moved up by 0.09 eV, which makes the least direct gap 1.09 eV, as in HSE06. The band gap in HSE06 is 0.90 eV, and without phonons nothing is absorbed between the two.", "The transition across r²SCAN+U's least direct gap is forbidden or nearly so: its Kane energy 2|p|²/m is under 0.01 eV. The first transition at that point whose mean Kane energy is 1 eV or more lies 1.50 eV higher.", "Direct absorption that is under 1 per μm, but can still matter in a thick piece, begins at the least direct gap of 1.09 eV.", "Some polarisation reaches 1 per μm at 1.78 eV, and at 2.10 eV all of them do, a spread of 0.32 eV. By axis, it is first reached at 1.85 eV along a, 2.10 eV along b and 1.78 eV along c.", "Up to 8 eV, the mean ε₂, smoothed, has peaks of 7.6 at 2.8 eV and 7.5 at 5.0 eV.", "Light of 589 nm lies above the direct gap, so the index there is the real part of a complex one, which we haven't tested and which can change fast with the wavelength. The mean index rises by 0.5581 from 656 to 486 nm, for an Abbe number of 3.6, which doesn't count, since the crystal absorbs at or near those wavelengths.", "Sunlight (AM1.5G) offers 52.1 mA/cm² above the band gap of 0.90 eV, of which a film 500 nm thick on a mirror, with no reflection at its front, absorbs 19.3. With only the radiative loss of a perfect absorber with that gap, a film's efficiency would be 10.4%.", "HSE06 can hold up moments and open a false gap in a compound of a 4d or 5d metal that is really a metal, as many ruthenates and molybdates are.", "The remaining notes are on the crystal's structure and ground state.", "A U works against bonds between atoms of Mo or W, and favours moments in their place: in our tests with r²SCAN, it removed the pairs of MoO₂'s measured structure, and took the real La₂Mo₂O₇ from 9 to 67 meV per atom above the hull. Here such atoms have moments and lie near enough to bond, so those moments, the structure and any gap may be false, and the crystal may seem more stable than it is."]}, "run_times": {"this_property": ["HSE06 single point with band energies (12 atoms, 54 k-points, bands at 5 k-points, spin-polarised): 57 s on 16 vCPUs (AMD EPYC).", "PBEsol+U single point (12 atoms, 3×3×3 k-mesh, spin-polarised): 2 s on 4 vCPUs (AMD EPYC).", "HSE06 single point (12 atoms, 54 k-points, spin-polarised): 25 s on 16 vCPUs (AMD EPYC).", "r²SCAN+U single point with independent-particle optics, 2 runs (12 atoms, 256 k-points, spin-polarised): 52 s (1 k-point for the optics, 36 empty bands) and 16 min (54 empty bands) on 4 vCPUs (Intel Xeon).", "Together these used 90 vCPU-minutes."]}}